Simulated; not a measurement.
{"formula": "MgPd9Bi2", "space_group": "P4/mmm", "property": "Bader charges", "method": {"name": "r²SCAN, with Bader's analysis of the density", "program": "our DFT code", "known_error": "In our tests on over 100 crystals, our DFT code's and VASP's mean charges of an element differed by 0.01 e in the median, and by about 0.3 e at most, in perchlorates, where our DFT code's match a calculation with all the electrons."}, "notes": ["Sites are numbered by element in the order of the structure's list, and are given only where an element's atoms differ by 0.05 e or more.", "A Bader charge is not an oxidation state: in a salt it's usually smaller, and in an alloy it also counts how the atoms share the space.", "Our own script averages the atoms' charges, and gives any maximum of the density on a bond between two like atoms of a non-metal or metalloid to those atoms.", "Electrons between the atoms, as in an electride, count as an atom's unless the density has a maximum there.", "The values leave out spin–orbit coupling."], "values": {"mean_charges_e": {"Mg": 1.61, "Pd": -0.34, "Bi": 0.72}, "charges_of_unlike_sites_e": {"Pd1": -0.51, "Pd2": -0.2, "Pd3": -0.24, "Pd4": -0.41}, "mean_basin_volumes_Å3": {"Mg": 5.5, "Pd": 17.3, "Bi": 18.4}}, "structure": {"cell": {"a": 4.046, "c": 12.112}, "sites": [["Mg", "1a", 0, 0, 0], ["Pd", "1c", 0.5, 0.5, 0], ["Pd", "2e", 0, 0.5, 0.5], ["Pd", "2h", 0.5, 0.5, 0.3343], ["Pd", "4i", 0, 0.5, 0.1584], ["Bi", "2g", 0, 0, 0.322]], "relaxed_in": "r²SCAN", "starting_structure": "a calculated one from the Alexandria database"}, "ground_state": {"method": "r²SCAN", "program": "our DFT code", "energy_above_hull_meV_per_atom": 0, "magnetic_order": "none"}, "run_times": {"this_property": ["Our DFT code, r²SCAN single point with Bader charges (12 atoms, 432 k-points): 32 s on 4 vCPUs (AMD EPYC)."]}}